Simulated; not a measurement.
{"formula": "CeAgTeS", "space_group": "R-3m", "property": "effective masses", "method": {"name": "r²SCAN+rVV10 without spin–orbit coupling or phonons, as the bare bands' conductivity masses, averaged over each edge's carriers at 300 K", "program": "The DFT code and BoltzTraP2 26.3.1"}, "notes": ["A carrier's mass is the harmonic mean over directions.", "The distance to the next band is the least at one k-point, among the states within 0.1 eV of the edge.", "A density-of-states mass is that of one band with both spins which would hold as many carriers.", "Spin–orbit coupling on its heavy atoms can change the masses markedly.", "The moments are held in their order, which a real crystal may have lost at 300 K. Another order, even of nearly the same energy, can halve or double a heavy mass.", "Coordinates of k are in the reciprocal axes of the conventional cell.", "The remaining notes are on the crystal's structure and ground state.", "r²SCAN leaves the 4f electron of trivalent Ce at the Fermi level, which can make an insulator a metal. A partly filled 4f shell has several states in r²SCAN, and a calculation can end in one that is up to 0.1 eV per atom above the lowest.", "Beside the open 4f shell of trivalent Ce, Eu or Yb, the gap in r²SCAN+rVV10 usually opens at the 4f levels, and was 4 to 8 times too narrow in our tests on five oxides.", "r²SCAN+rVV10 can choose the wrong magnetic order, or give one to a crystal that really has none."], "caution": "Some of these results are doubtful; see the notes after them.", "values": {"electron_mass_mₑ": 6.3, "electron_masses_by_direction_mₑ": {"in the ab plane": 4.6, "along c": 23}, "electron_density_of_states_mass_mₑ": 5.6, "effective_density_of_conduction_states_at_300_K_per_cm3": 3.3e+20, "conduction_bottom_at": "near k = (0.33, 0.31, 0.22)", "distance_to_the_next_conduction_band_of_its_spin_eV": 0.09, "distance_to_the_conduction_bottom_of_the_other_spin_eV": 0.5, "hole_mass_mₑ": 3.9, "hole_masses_by_direction_mₑ": {"in the ab plane": 3.7, "along c": 4.2}, "hole_density_of_states_mass_mₑ": 2.9, "effective_density_of_valence_states_at_300_K_per_cm3": 1.3e+20, "valence_top_at": "near k = (0.03, 0.03, 0.11)", "distance_to_the_next_valence_band_of_its_spin_eV": 0.24, "distance_to_the_valence_top_of_the_other_spin_eV": 0.93}, "structure": {"cell": {"a": 4.637, "c": 34.964}, "sites": [["Ag", "6c", 0, 0, 0.1922], ["Ce", "6c", 0, 0, 0.3856], ["Te", "6c", 0, 0, 0.1107], ["S", "6c", 0, 0, 0.3033]], "relaxed_in": "r²SCAN+rVV10", "starting_structure": "a calculated one from the Alexandria database"}, "ground_state": {"method": "r²SCAN+rVV10", "program": "dft", "energy_above_hull_meV_per_atom": 12, "magnetic_order": "ferromagnetic", "kind_of_order_is_decided_in_this_method": false}, "notes_on_the_results": {"notes": ["The gap of these bands, 0.49 eV, is well under HSE06's, 2.24, so their edges may be other states than the real ones, or have other shapes.", "The conduction band may be cerium's 4f, which r²SCAN misplaces.", "The remaining notes are on the crystal's structure and ground state.", "The magnetic order is undecided, since the lowest states are too close to rank with confidence."], "on_the_method": {"known_error": "We have no test on magnets or on bands as narrow as its electrons' and holes', whose masses depend strongly on the functional, and whose real carriers often hop as small polarons."}}, "run_times": {"this_property": ["r²SCAN+rVV10 single point with band energies, 4 runs (8 atoms, 242 k-points, spin-polarised): from 25 s (bands at 42 k-points) to 98 s (bands at 320 k-points) on 16 vCPUs, summing to 3.9 min.", "r²SCAN+rVV10 single point with band energies (8 atoms, 242 k-points, bands at 2 k-points, spin-polarised): 4.5 min on 4 vCPUs (Intel Xeon).", "BoltzTraP2, band interpolation and Boltzmann transport (8 atoms, 8 bands, 133 irreducible k-points): 5 s on 4 vCPUs (AMD EPYC).", "Together these used 81 vCPU-minutes."]}}